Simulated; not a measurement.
{"formula": "La4IrNSe2", "space_group": "P2/m", "property": "relaxed structure and formation energy", "method": {"name": "r²SCAN+rVV10", "program": "dft"}, "notes": ["A learned potential took the relaxation's first steps, and DFT finished it. No distortion of lower symmetry was looked for, except any that an order of spins or orbitals brings, so the crystal may be unstable against one.", "The values with spin–orbit coupling rest on a further run, with no atom moved. All the others leave it out.", "The hull is built from a list of measured and predicted phases of these elements, in the same method. Most of those were relaxed by a learned potential and then loosely by DFT, which in a few left the potential's cell as it was.", "In our tests the cohesive energies of 22 transition metals missed by 0.4 eV per atom on average, and a compound carries its elements' errors in proportion.", "The states at the Fermi level are averaged over about 0.1 eV.", "A label such as La1 counts that element's sites, in the structure's order.", "The formation energy is relative to double hcp La, fcc Ir, N₂ molecules and trigonal Se.", "Our list of phases has no other structure of this formula, so none was compared."], "values": {"formation_energy_eV_per_atom": -1.656, "energy_above_hull_meV_per_atom": 72, "cohesive_energy_eV_per_atom": 6.0, "band_gap_eV": 0.0, "states_at_fermi_level_per_eV_per_atom": 0.53, "unenhanced_sommerfeld_coefficient_mJ_per_K2_per_mol_of_atoms": 1.25, "density_g_per_cm3": 7.49, "volume_Å3_per_atom": 25.49, "magnetic_order": "none", "formation_energy_with_spin_orbit_eV_per_atom": -1.646, "band_gap_with_spin_orbit_eV": 0.0, "states_at_fermi_level_with_spin_orbit_per_eV_per_atom": 0.44, "dimensions_of_bonding": 3, "is_polar": false, "nearest_neighbours_Å": {"La–N": 2.55, "La–Ir": 2.72, "La–Se": 3.06}, "neighbours": {"La1": "1 Ir at 2.72 Å, 2 N at 2.83 Å, 3 Se (1 at 3.06 and 2 at 3.14 Å) and 5 La (2 at 3.75 and 3 at 3.87 Å)", "La2": "1 N at 2.55 Å, 2 Ir at 2.93 Å, 3 Se (2 at 3.06 and 1 at 3.22 Å) and 4 La (2 at 3.75 and 2 at 3.87 Å)", "Ir": "6 La (2 at 2.72 and 4 at 2.93 Å) [octahedron, angles 83 to 97°]", "N": "6 La (2 at 2.55 and 4 at 2.83 Å)", "Se1": "6 La (4 at 3.14 and 2 at 3.22 Å)", "Se2": "6 La at 3.06 Å"}, "lowest_mixture_of_other_formulas": [{"formula": "La3IrSe2", "space_group": "Fddd", "share_of_atoms": 0.562, "formation_energy_eV_per_atom": -1.77, "structure_is_from": "Alexandria"}, {"formula": "La3N2Se", "space_group": "P-3m1", "share_of_atoms": 0.375, "formation_energy_eV_per_atom": -1.829, "structure_is_from": "OQMD"}, {"formula": "LaIr", "space_group": "P6_3/mmc", "share_of_atoms": 0.062, "formation_energy_eV_per_atom": -0.748, "structure_is_from": "Alexandria"}], "energy_above_that_mixture_meV_per_atom": 72}, "structure": {"cell": {"a": 6.965, "b": 4.135, "c": 7.394, "beta": 106.73}, "sites": [["La", "2m", 0.26, 0, 0.7873], ["La", "2n", 0.2703, 0.5, 0.2133], ["Ir", "1a", 0, 0, 0], ["N", "1e", 0.5, 0.5, 0], ["Se", "1f", 0, 0.5, 0.5], ["Se", "1g", 0.5, 0, 0.5]], "relaxed_in": "r²SCAN+rVV10", "before_relaxation": {"source": "a calculated one from the Alexandria database", "space_group": "P2/m", "cell": {"a": 7.018, "b": 4.159, "c": 7.42, "beta": 107.04}, "sites": [["La", "2m", 0.2615, 0, 0.786], ["La", "2n", 0.2709, 0.5, 0.2127], ["Ir", "1a", 0, 0, 0], ["N", "1e", 0.5, 0.5, 0], ["Se", "1f", 0, 0.5, 0.5], ["Se", "1g", 0.5, 0, 0.5]]}}, "notes_on_the_results": {"notes": ["Through its 2 N and 3 Se, La1 shares edges with 8 La, and corners with 9 La (La–N/Se–La 84 to 180°). Through its 1 N and 3 Se, La2 shares edges with 5 La, and corners with 10 La (La–N/Se–La 84 to 180°). That count leaves out Ir.", "No lower state came from starting with parallel or opposed spins."], "on_the_method": {"known_error": "On compounds with a large volume per atom in our tests, it missed measured formation enthalpies by 0.06 eV per atom and volumes by 1.7% on average. Its competing phases and elements may have used any of our builds. Put on one zero, their energies agreed within 0.13 meV per atom in nine of ten, but about one magnetic run in fifty ended in another state."}}, "run_times": {"relaxation_and_ground_state": ["The learned potential PET-MAD, first guess at the structure, which DFT may not use (8 atoms): 10 s on 4 vCPUs (AMD EPYC).", "r²SCAN+rVV10 single point, 3 runs (8 atoms): from 12 s (168 k-points, light settings) to 17 s (50 k-points, spin-polarised) on 4 vCPUs (AMD EPYC), summing to 42 s.", "r²SCAN+rVV10 single point, 9 runs: from 7 s to 37 s (both of those: 8 atoms, 168 k-points, spin-polarised, light settings) on 16 vCPUs (AMD EPYC), summing to 2.6 min.", "r²SCAN+rVV10 relaxation (8 atoms, 200 k-points, 7 steps): 20 s on 16 vCPUs (AMD EPYC).", "r²SCAN+rVV10 single point with band energies (8 atoms, 240 k-points, bands at 324 k-points): 12 s on 16 vCPUs (AMD EPYC).", "r²SCAN+rVV10 single point with density of states (8 atoms, 96 k-points, 768-point k-mesh for the density of states): 11 s on 16 vCPUs (AMD EPYC).", "r²SCAN+rVV10+SOC single point with density of states (8 atoms, 96 k-points, 768-point k-mesh for the density of states): 51 s on 16 vCPUs (AMD EPYC).", "Together these used 70 vCPU-minutes."]}}